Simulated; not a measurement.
{"material": "amorphous SiO₂/largely crystalline HfO₂ with an oxide layer of 75% Ti and 25% Ta", "family": "dipole layers between amorphous silica and largely crystalline hafnia", "design": {"dopant": "Ti", "codopant": "Ta", "share": 25}, "added_cations_1e14_per_cm2": {"Ta": 1.81, "Ti": 5.44}, "method": "Learned potentials made this structure. NEP89 quenched the two films, and PET-MAD relaxed them, and then, with every mass set to 25 u, melted the middle of the stack at 5000 K, held it at 3200 K for 4.5 ps, cooled it to 1400 K in 9 ps and then to 100 K, and relaxed it. r²SCAN at 500 eV (PAW, Γ point, dipole correction) then relaxed it for up to 12 steps, towards 0.12 eV/Å. Atoms tagged 0 stayed where the potentials put them, and those tagged 2 moved as one body. The undoped stacks' and crystalline oxides' values were calculated beforehand in the DFT code, with the same PAW files. A threshold shift is the vacuum step of a blank, which is the same stack with a layer of HfO₂, less this stack's.", "check_against_measurements": "This method missed its check: for six elements, differences between mean shifts were 0.32 V off, where 0.25 was allowed and predicting no change gives 0.44. That supports a large change's direction, and not its size. The other quantities are unchecked. Measured with Ti alone, in other stacks: about +0.25 V for 1 nm of its oxide (Maeng et al., Applied Physics Letters 96, 082905, 2010).", "limits": "There is no silicon channel, gate metal or fixed charge, and the layer was put at the interface by hand. The potentials have no explicit long-range electrostatics. PET-MAD's energies favour large dipoles more than r²SCAN's do, so it probably exaggerates differences between layers. The slab's free faces can set its gap. The melt's height is fixed by an assumed volume for each oxide, which the added thickness mostly repeats.", "note": "This is one small glass. Its step scatters from glass to glass by 0.6 to 1.2 V, depending on the layer, so only the mean of many is a prediction. A state's shares are as the DFT code divides it among the atoms, and another division would give other shares.", "zero_of_the_shifts": "The blank only adds HfO₂ to HfO₂, which should shift nothing, yet its vacuum step lies 0.26 ± 0.05 V from that of the stack with no layer, for an unknown cause. So the zero of these shifts is unsure by about that much, and those from the blank were mostly more negative than the measured ones.", "threshold_shift_of_all_cells_V": {"mean": -0.002, "standard_error": 0.066, "cells": 128, "mean_from_the_stack_with_no_layer": 0.263}, "r2SCAN": {"vacuum_step_hafnia_less_silica_eV": -1.52, "slab_gap_eV": 3.22, "highest_filled_state_shares": {"O": 0.97, "Si": 0.03, "Hf": 0.0, "Ti": 0.0, "Ta": 0.0}, "lowest_empty_state_shares": {"O": 0.19, "Si": 0.0, "Hf": 0.02, "Ti": 0.76, "Ta": 0.02}, "threshold_shift_V": -0.271, "largest_force_left_eV_per_angstrom": 0.061, "dopants": {"Ta": {"effective_coordination_number": 5.06, "oxygen_bond_angstrom": 1.94, "share_of_its_oxygens_on_Si": 0.09, "share_of_its_oxygens_on_Hf": 0.73}, "Ti": {"effective_coordination_number": 4.65, "oxygen_bond_angstrom": 1.876, "share_of_its_oxygens_on_Si": 0.36, "share_of_its_oxygens_on_Hf": 0.59}}, "Si_O_Si_bridges": 42, "oxygens_on_one_Si": 12, "O_O_bonds": 0}, "structure_from_the_learned_potentials": {"cell_angstrom": [10.5, 10.5, 29.0], "elements": "O O Si O Si O Si O O O O Si O Si O O Si O O O O O O Si O O O O Si O O O Si Si Si O O Si O O Si O Si O O Si Si O O Si O Si Si O Si Si O O O O O O O O O O O Si O O Si Si Hf O O Hf O Hf Hf O O O O O O Hf O Hf O O O O O Hf Hf O Hf Hf O O Hf Hf O O Hf Hf Hf O O Hf O Hf O O O O O O Hf Hf O O O Hf O Hf O O O O O O O O O O O O Hf O O O Hf Hf Ti O O O Ti O Ta O O O O O O Ti O O O O Ta Ti O O Ti Ti O", "tags": "1110001100010010101011111100111101111010010011000101000010111001101101012222221122122222112122221221112112112121112222121212112111211111211211211111111111111111111111111", "positions_angstrom": [[6.806, 2.995, 10.393], [3.822, 5.458, 9.936], [8.105, 6.756, 14.05], [10.055, 2.446, 8.934], [4.059, 4.326, 5.984], [10.076, 6.903, 7.776], [1.883, 9.213, 10.587], [8.55, 2.364, 14.662], [9.13, 8.247, 5.897], [6.52, 6.773, 7.739], [8.006, 0.011, 5.829], [5.894, 2.053, 11.336], [5.602, 4.932, 5.918], [1.937, 6.441, 5.676], [1.354, 7.904, 9.679], [5.473, 0.71, 6.567], [5.171, 6.337, 10.266], [7.048, 4.171, 7.971], [5.246, 7.752, 9.448], [9.766, 10.467, 7.682], [9.025, 0.609, 10.234], [6.975, 1.512, 12.458], [5.07, 1.115, 10.243], [3.606, 1.249, 9.466], [3.297, 2.849, 9.726], [8.248, 7.379, 12.556], [3.003, 5.303, 5.138], [2.064, 6.485, 7.301], [8.116, 1.166, 13.599], [5.607, 6.891, 11.766], [1.314, 4.401, 9.471], [2.667, 8.386, 11.761], [3.913, 1.186, 6.411], [6.975, 7.883, 11.666], [7.438, 4.234, 9.586], [1.438, 7.235, 14.2], [9.436, 6.936, 15.003], [9.46, 9.825, 6.192], [9.042, 4.426, 10.009], [7.665, 1.368, 8.024], [1.809, 9.397, 5.934], [6.535, 5.478, 10.047], [6.841, 5.403, 6.916], [6.835, 9.361, 7.943], [7.67, 8.01, 10.154], [10.466, 3.538, 9.994], [6.793, 7.977, 8.798], [0.389, 10.054, 5.408], [3.007, 0.001, 5.701], [0.498, 6.965, 15.519], [3.948, 2.685, 5.692], [2.973, 4.309, 9.071], [1.074, 7.456, 8.137], [0.328, 6.162, 5.371], [9.141, 1.09, 8.698], [9.542, 6.713, 6.249], [0.821, 8.126, 16.584], [3.537, 4.511, 7.465], [2.83, 10.399, 9.955], [4.751, 2.719, 12.332], [7.903, 5.155, 13.796], [3.166, 1.264, 7.856], [1.465, 8.93, 7.496], [0.198, 2.485, 11.269], [0.641, 10.099, 11.117], [2.218, 7.992, 5.172], [9.409, 0.688, 12.794], [4.625, 2.236, 13.901], [8.254, 5.712, 6.136], [7.567, 0.008, 14.582], [6.946, 0.243, 7.073], [10.175, 0.878, 11.392], [9.816, 8.816, 23.424], [2.813, 2.319, 21.856], [8.062, 4.723, 23.851], [8.065, 0.909, 22.336], [9.811, 2.321, 21.853], [4.564, 0.909, 22.339], [4.734, 5.342, 18.142], [8.179, 1.085, 20.252], [2.813, 7.567, 21.839], [1.065, 9.961, 23.856], [8.083, 6.425, 20.187], [8.068, 9.965, 23.857], [9.815, 5.04, 22.037], [6.315, 8.818, 23.428], [6.313, 10.294, 22.047], [1.066, 6.155, 22.319], [0.255, 0.784, 16.317], [4.289, 3.705, 19.515], [4.561, 9.965, 23.862], [9.008, 1.463, 17.956], [9.82, 7.567, 21.837], [2.815, 3.572, 23.437], [6.314, 3.576, 23.432], [8.062, 2.279, 23.808], [2.668, 2.381, 19.626], [9.813, 3.574, 23.435], [9.816, 10.294, 22.041], [10.185, 3.591, 17.984], [4.638, 10.406, 18.552], [8.033, 5.06, 18.384], [4.566, 2.277, 23.813], [4.634, 0.623, 13.91], [6.379, 7.764, 19.767], [1.065, 0.908, 22.335], [9.849, 2.462, 19.727], [1.091, 3.742, 20.0], [1.064, 7.519, 23.795], [9.823, 7.805, 19.708], [1.065, 4.717, 23.853], [1.005, 5.162, 18.55], [8.097, 3.662, 19.833], [4.584, 8.959, 19.957], [6.315, 5.041, 22.031], [8.067, 7.525, 23.79], [6.31, 2.32, 21.852], [2.816, 5.038, 22.039], [2.859, 7.705, 19.72], [8.065, 6.158, 22.317], [2.287, 3.562, 17.679], [4.566, 4.722, 23.853], [4.156, 8.298, 14.348], [2.814, 8.816, 23.427], [0.93, 1.197, 20.119], [5.902, 9.602, 14.142], [1.06, 2.274, 23.81], [4.678, 6.426, 20.091], [6.271, 3.969, 18.145], [4.998, 9.928, 16.359], [6.316, 7.57, 21.838], [8.399, 4.002, 16.526], [1.011, 6.46, 20.212], [9.572, 9.407, 18.168], [4.513, 7.151, 16.649], [8.124, 8.986, 20.139], [4.568, 7.524, 23.79], [1.085, 5.552, 16.204], [6.13, 2.688, 19.699], [2.814, 10.292, 22.043], [3.849, 5.856, 13.702], [4.51, 1.236, 20.186], [4.565, 6.156, 22.318], [1.122, 9.828, 17.611], [7.31, 3.944, 15.018], [6.524, 9.228, 18.284], [6.391, 9.251, 12.278], [3.094, 8.897, 17.958], [5.061, 6.322, 15.119], [2.352, 10.089, 15.756], [7.995, 10.389, 18.735], [3.198, 2.631, 14.733], [5.833, 2.892, 14.731], [6.703, 7.508, 14.589], [9.77, 6.29, 18.284], [6.334, 1.159, 18.406], [0.755, 2.981, 15.421], [3.688, 8.812, 16.175], [2.812, 0.888, 18.222], [6.508, 6.438, 18.24], [2.784, 6.138, 18.429], [6.342, 5.299, 15.808], [1.717, 1.242, 14.982], [9.679, 2.507, 16.462], [1.128, 8.854, 19.496], [3.972, 4.848, 16.192], [2.356, 4.104, 15.996], [2.959, 7.37, 13.252], [1.377, 0.84, 13.343]]}, "structure_after_r2SCAN": {"cell_angstrom": [10.5, 10.5, 29.0], "elements": "O O Si O Si O Si O O O O Si O Si O O Si O O O O O O Si O O O O Si O O O Si Si Si O O Si O O Si O Si O O Si Si O O Si O Si Si O Si Si O O O O O O O O O O O Si O O Si Si Hf O O Hf O Hf Hf O O O O O O Hf O Hf O O O O O Hf Hf O Hf Hf O O Hf Hf O O Hf Hf Hf O O Hf O Hf O O O O O O Hf Hf O O O Hf O Hf O O O O O O O O O O O O Hf O O O Hf Hf Ti O O O Ti O Ta O O O O O O Ti O O O O Ta Ti O O Ti Ti O", "tags": "1110001100010010101011111100111101111010010011000101000010111001101101012222221122122222112122221221112112112121112222121212112111211111211211211111111111111111111111111", "positions_angstrom": [[6.762, 2.998, 10.361], [3.78, 5.49, 9.929], [7.879, 6.872, 14.005], [10.055, 2.446, 8.934], [4.059, 4.326, 5.984], [10.076, 6.903, 7.776], [1.777, 9.261, 10.542], [8.332, 2.462, 14.568], [9.13, 8.247, 5.897], [6.52, 6.773, 7.739], [8.006, 0.011, 5.829], [5.784, 2.112, 11.279], [5.602, 4.932, 5.918], [1.937, 6.441, 5.676], [1.287, 7.916, 9.676], [5.473, 0.71, 6.567], [5.139, 6.354, 10.264], [7.048, 4.171, 7.971], [5.237, 7.76, 9.432], [9.766, 10.467, 7.682], [9.025, 0.649, 10.245], [6.794, 1.548, 12.436], [4.982, 1.139, 10.219], [3.523, 1.286, 9.459], [3.218, 2.88, 9.71], [8.145, 7.555, 12.569], [3.003, 5.303, 5.138], [2.064, 6.485, 7.301], [7.926, 1.206, 13.565], [5.581, 6.928, 11.751], [1.266, 4.439, 9.457], [2.654, 8.446, 11.653], [3.913, 1.186, 6.411], [6.89, 7.982, 11.624], [7.405, 4.246, 9.581], [1.15, 7.34, 14.046], [9.167, 7.048, 15.0], [9.46, 9.825, 6.192], [9.0, 4.443, 9.994], [7.665, 1.368, 8.024], [1.809, 9.397, 5.934], [6.487, 5.476, 10.046], [6.841, 5.403, 6.916], [6.835, 9.361, 7.943], [7.655, 8.041, 10.151], [10.421, 3.561, 9.985], [6.793, 7.977, 8.798], [0.389, 10.054, 5.408], [3.007, 0.001, 5.701], [0.247, 7.094, 15.395], [3.948, 2.685, 5.692], [2.929, 4.345, 9.059], [1.074, 7.456, 8.137], [0.328, 6.162, 5.371], [9.141, 1.09, 8.698], [9.542, 6.713, 6.249], [0.6, 8.269, 16.428], [3.537, 4.511, 7.465], [2.686, 10.483, 9.948], [4.635, 2.852, 12.219], [7.685, 5.278, 13.699], [3.166, 1.264, 7.856], [1.465, 8.93, 7.496], [0.109, 2.547, 11.285], [0.526, 10.057, 11.153], [2.218, 7.992, 5.172], [9.215, 0.693, 12.788], [4.431, 2.329, 13.766], [8.254, 5.712, 6.136], [7.318, 0.087, 14.566], [6.946, 0.243, 7.073], [10.144, 0.912, 11.471], [9.499, 8.998, 23.198], [2.495, 2.501, 21.63], [7.744, 4.905, 23.625], [7.748, 1.091, 22.11], [9.493, 2.503, 21.627], [4.246, 1.091, 22.113], [4.405, 5.466, 17.979], [7.833, 1.268, 20.017], [2.496, 7.749, 21.613], [0.747, 10.143, 23.63], [7.766, 6.609, 19.957], [7.75, 10.147, 23.631], [9.497, 5.221, 21.811], [5.998, 9.0, 23.202], [5.996, 10.476, 21.821], [0.749, 6.336, 22.093], [0.003, 0.933, 16.087], [4.005, 3.859, 19.361], [4.244, 10.146, 23.636], [8.726, 1.602, 17.737], [9.502, 7.749, 21.611], [2.498, 3.754, 23.211], [5.996, 3.757, 23.206], [7.745, 2.461, 23.582], [2.372, 2.549, 19.41], [9.495, 3.755, 23.209], [9.498, 10.475, 21.815], [10.017, 3.663, 17.748], [4.335, 10.562, 18.32], [7.682, 5.262, 18.171], [4.248, 2.459, 23.587], [4.394, 0.716, 13.718], [6.053, 7.94, 19.552], [0.747, 1.09, 22.109], [9.553, 2.619, 19.501], [0.793, 3.911, 19.806], [0.747, 7.7, 23.569], [9.517, 7.968, 19.478], [0.747, 4.899, 23.627], [0.708, 5.318, 18.343], [7.824, 3.834, 19.582], [4.27, 9.132, 19.738], [5.997, 5.222, 21.805], [7.75, 7.707, 23.564], [5.992, 2.502, 21.626], [2.499, 5.219, 21.813], [2.543, 7.874, 19.506], [7.748, 6.34, 22.091], [2.065, 3.712, 17.511], [4.248, 4.903, 23.627], [3.92, 8.378, 14.185], [2.497, 8.998, 23.201], [0.622, 1.355, 19.887], [5.67, 9.703, 14.004], [0.743, 2.456, 23.584], [4.355, 6.603, 19.888], [5.955, 4.117, 17.946], [4.695, 10.047, 16.159], [5.999, 7.752, 21.612], [8.152, 4.143, 16.396], [0.69, 6.641, 19.987], [9.275, 9.552, 17.952], [4.219, 7.281, 16.467], [7.814, 9.166, 19.928], [4.251, 7.706, 23.564], [0.833, 5.678, 16.056], [5.856, 2.821, 19.474], [2.497, 10.474, 21.817], [3.617, 5.934, 13.542], [4.21, 1.393, 19.951], [4.248, 6.338, 22.092], [0.836, 10.006, 17.417], [7.063, 4.06, 14.903], [6.219, 9.378, 18.067], [6.244, 9.351, 12.17], [2.793, 9.051, 17.752], [4.809, 6.447, 14.961], [2.079, 10.234, 15.515], [7.691, 10.538, 18.513], [2.983, 2.723, 14.56], [5.606, 2.95, 14.664], [6.46, 7.621, 14.498], [9.464, 6.42, 18.071], [6.032, 1.312, 18.157], [0.554, 3.113, 15.215], [3.381, 8.931, 15.979], [2.5, 1.034, 17.998], [6.157, 6.6, 18.046], [2.474, 6.298, 18.236], [6.089, 5.418, 15.668], [1.468, 1.382, 14.737], [9.447, 2.632, 16.282], [0.822, 9.034, 19.29], [3.707, 4.982, 16.011], [2.103, 4.225, 15.818], [2.706, 7.426, 13.131], [1.118, 1.051, 13.07]]}, "run_times": ["melt and quench of 2 cells with the learned potential PET-MAD, 64 runs (169 atoms): 2,321 to 8,262 s each on 4 vCPUs (AMD EPYC, Intel Xeon).", "r²SCAN relaxation, 128 runs (169 atoms): 108 to 1,834 s each on 16 vCPUs (AMD EPYC, Intel Xeon).", "HSE06 single point, 4 runs (169 atoms): 456 to 996 s each on 16 vCPUs (AMD EPYC, Intel Xeon)."]}